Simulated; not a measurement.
{"formula": "BaO2", "space_group": "C2/c", "property": "Seebeck coefficient against doping and temperature", "of": {"carriers": "electrons"}, "method": {"name": "Boltzmann equation at a constant relaxation time, on r²SCAN's bands with spin–orbit coupling", "program": "The DFT code and BoltzTraP2 26.3.1", "known_error": "In our only tests with gaps over 1 eV in r²SCAN, on three oxides and TiCoSb, whose gaps reach 2.2 eV, it fell short of all 14 measured coefficients, typically by a third."}, "notes": ["BoltzTraP2 interpolated the bands from 476 k-points that symmetry leaves distinct, and misses further points near the edges by about 2 meV.", "Each mass is that of one parabolic band with as many electrons and the same conductivity or Seebeck coefficient.", "The values without an axis are for grains of all orientations side by side. In so low a symmetry the axes are the conductivity's principal ones, which are found anew at each doping and temperature.", "While one sign of carrier conducts, the coefficient depends on how the relaxation time changes with energy, and not on its length. The second set of values has scattering in proportion to the density of states, which in doped crystals missed measurements by more, nearly always falling short, and sometimes had the wrong sign.", "Doping only moves the Fermi level in the static crystal's bands, which is crude at 10²¹ per cm³. Phonon drag and polarons are left out, and whether the crystal can be so doped or so heated isn't calculated.", "The remaining notes are on the crystal's structure and ground state.", "The gap in r²SCAN is typically 20 to 30% too narrow, by our tests."], "caution": "Some of these results are doubtful; see the notes after them.", "values": {"net_doping_per_cm3": [1e+18, 1e+19, 1e+20, 1e+21], "seebeck_coefficient_microvolt_per_K": {"300 K": [-536, -339, -156, -50], "600 K": [-631, -434, -242, -97], "900 K": [-694, -496, -302, -136]}, "seebeck_coefficient_with_scattering_by_density_of_states_microvolt_per_K": {"300 K": [-484, -289, -116, -12], "600 K": [-572, -374, -184, -31], "900 K": [-623, -425, -230, -58]}, "seebeck_coefficient_by_axis_microvolt_per_K": {"best conducting": {"300 K": [-536, -339, -157, -51], "600 K": [-632, -435, -243, -97], "900 K": [-694, -496, -301, -132]}, "second": {"300 K": [-535, -339, -156, -47], "600 K": [-629, -431, -239, -91], "900 K": [-689, -491, -297, -131]}, "third": {"300 K": [-535, -338, -156, -52], "600 K": [-632, -435, -244, -106], "900 K": [-701, -503, -309, -149]}}, "conductivity_over_relaxation_time_1e18_per_ohm_m_s": {"300 K": [0.04, 0.4, 3.9, 34], "600 K": [0.038, 0.38, 3.7, 33], "900 K": [0.034, 0.34, 3.3, 29]}, "conductivity_over_relaxation_time_by_axis_1e18_per_ohm_m_s": {"best conducting": {"300 K": [0.058, 0.58, 5.8, 52], "600 K": [0.056, 0.56, 5.5, 49], "900 K": [0.051, 0.5, 5.0, 43]}, "second": {"300 K": [0.034, 0.34, 3.3, 28], "600 K": [0.032, 0.32, 3.1, 26], "900 K": [0.028, 0.28, 2.8, 23]}, "third": {"300 K": [0.027, 0.27, 2.6, 23], "600 K": [0.025, 0.25, 2.5, 22], "900 K": [0.023, 0.23, 2.3, 20]}}, "fermi_level_above_the_conduction_band_bottom_eV": {"300 K": [-0.1, -0.04, 0.04, 0.23], "600 K": [-0.25, -0.13, 0.0, 0.21], "900 K": [-0.43, -0.25, -0.06, 0.18]}, "conductivity_mass_in_electron_masses": {"300 K": [0.71, 0.71, 0.72, 0.82], "600 K": [0.75, 0.75, 0.76, 0.87], "900 K": [0.83, 0.83, 0.84, 0.98]}, "seebeck_mass_in_electron_masses": {"300 K": [1.4, 1.4, 1.4, 1.7], "600 K": [1.5, 1.5, 1.5, 1.7], "900 K": [1.6, 1.6, 1.6, 1.8]}, "highest_power_factor_over_relaxation_time_1e10_W_per_m_K2_s": {"300 K": 9.7, "600 K": 31, "900 K": 53}, "doping_at_that_power_factor_per_cm3": {"300 K": 1e+20, "600 K": 1e+21, "900 K": 1e+21}, "seebeck_coefficient_at_that_power_factor_microvolt_per_K": {"300 K": -131, "600 K": -97, "900 K": -138}, "with_a_coefficient_of_at_least_100_microvolt_per_K": {"highest_power_factor_over_relaxation_time_1e10_W_per_m_K2_s": {"600 K": 31}, "doping_at_that_power_factor_per_cm3": {"600 K": 9e+20}, "seebeck_coefficient_at_that_power_factor_microvolt_per_K": {"600 K": -100}}, "gap_of_these_bands_eV": 3.89}, "structure": {"cell": {"a": 6.978, "b": 4.308, "c": 6.764, "beta": 101.95}, "sites": [["Ba", "4e", 0, 0.1712, 0.25], ["O", "8f", 0.1882, 0.371, 0.9433]], "relaxed_in": "r²SCAN", "starting_structure": "a calculated one from the Alexandria database"}, "ground_state": {"method": "r²SCAN", "program": "dft", "energy_above_hull_meV_per_atom": 32, "magnetic_order": "none"}, "notes_on_the_results": {"notes": ["The bands have a gap of 3.89 eV, against a gap of 3.89 eV without spin–orbit coupling.", "Within 0.3 eV of their bottom, the conduction bands have minima at the zone-boundary point k = (0.5, 0.5, 0) (2 valleys). Here k is in the reciprocal axes of the conventional cell. Valleys with a barrier of under 15 meV between them count as one.", "The highest power factor is sought among the dopings of 10¹⁷ to 10²¹ per cm³ that give the coefficient the carriers' own sign, and leave the Fermi level within 0.5 eV of the gap. At 600 K it is still rising at one of those limits. At 600 K its coefficient is under 100 μV/K in size, so the carriers' own conduction of heat would leave a poor thermoelectric.", "The remaining notes are on the crystal's structure and ground state.", "The crystal lies 32 meV per atom above another structure of this formula, a measured one (COD 9013413) in space group I4/mmm."]}, "run_times": {"this_property": ["r²SCAN+SOC single point with band energies, 3 runs (6 atoms, 96 k-points): from 9 s (bands at 115 k-points) to 13 s (bands at 302 k-points) on 16 vCPUs (AMD EPYC), summing to 32 s.", "BoltzTraP2, band interpolation and Boltzmann transport (6 atoms, 8 bands, 476 irreducible k-points): 11 s on 4 vCPUs (AMD EPYC).", "BoltzTraP2, band interpolation and search for valleys (6 atoms, 8 bands, 476 irreducible k-points): 7 s on 4 vCPUs (AMD EPYC).", "Together these used 9.7 vCPU-minutes."]}}